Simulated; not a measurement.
{"molecule": "MgF2", "what": "The cross section and rate for the ionisation of magnesium difluoride by electrons, with its polarisability, in the gas", "formula": "F2Mg", "about": "Each species is calculated as one molecule in vacuum, in its lowest form found. Molecules are chosen to fill series, and some have never been made.", "series": ["The ions of MF2, in the gas", "The ions of MgFX, in the gas", "The ions of MgX2, in the gas", "The ions of Mg(EtCp)₂₋ₙFₙ, in the gas", "The ions of MgF₂₋ₙClₙ, in the gas", "The ions of MgF₂₋ₙ(NH2)ₙ, in the gas", "The ions of MgF₂₋ₙ(OH)ₙ, in the gas"], "method": {"structure": "The lowest form found of the neutral, a singlet, from starts that the learned potential OrbMol-v2 proposed. It was relaxed in ωB97X-D3(BJ), in PySCF.", "cross_section": "The binary-encounter-Bethe (BEB) model of Kim and Rudd (Phys. Rev. A 50, 3954), a formula with no fitted constant, on the binding and kinetic energies of Hartree–Fock orbitals from PySCF 2.15.1. Those are in def2-TZVP. The level with the largest share (100%) of the orbital that ωB97X-D3(BJ)'s ion lacks is moved to ωB97M-V's vertical ionisation energy, as is any that lies above that, and the others keep Hartree–Fock's energies, which are often too deep. The rates depend strongly on those levels, so they're rougher than the peak. It's the total over all the ions that a collision gives, but leaves out excitation followed by autoionisation. Orbitals of like energies are listed together. Atoms beyond Ne have that basis uncontracted, and SBKJC core potentials, after Huo and Kim (Chem. Phys. Lett. 319, 576). Ionisation from those cores is left out.", "on_G₀W₀'s_levels": "The same sum, on ωB97X-D3(BJ)'s orbitals in that basis, with their binding energies from PySCF's G₀W₀ (density-fitted, by analytic continuation), and with no level moved. Each estimates a band of the photoelectron spectrum, without spin–orbit coupling, though beyond about 20 eV a real band often breaks up into satellites. Levels that DFT puts deeper than 40 eV only keep DFT's energies, and are marked so. A level's make-up is Löwdin's, in the free atoms' orbitals.", "dipole_and_polarisability": "ωB97M-V without its VV10 term, in PySCF, with all electrons in x2c-TZVPPall and diffuse functions. The polarisability is the electronic part alone, from the dipole in small static fields."}, "checks_against_measurements": ["On 13 measured peak cross sections of main-group molecules (etchants, CO2 and halides of Si, Ga, Ge and Sn), BEB on Hartree–Fock's levels is off by a mean of 1.54 Å² (20.6%), and it misses the limits that were set beforehand (20% in values, 50% in their differences, and 85% of those with the right sign). Its mean signed error is -9.8%, and its largest is 3.71 Å². Its differences between related molecules are 38% off, and 10 of the 11 that are clearly not zero have the right sign. On those 13, BEB on G₀W₀'s levels is off by 22.7%, and misses the limits too. On 7 more (alcohols, oxides of nitrogen and C2H2), which are too few to judge, the two are off by 12.5% and 20.6%, or 16.1% and 19.5% with a rough value for SiMe4.", "The rates, and the cross sections away from the peak, aren't checked.", "On 240 measured photoelectron bands up to 20 eV, of 50 small closed-shell molecules with no metal (matched in order), G₀W₀ is off by a mean of 0.24 eV (1.6%) and at most 1.0 eV, which passes the limit of 3% that was set beforehand. On 58 measured first bands of closed shells, many with heavy atoms, G₀W₀ is off by a mean of 0.15 eV (1.3%) and at most 0.5 eV, which passes the limit of 3% that was set beforehand. Radicals' aren't checked.", "On 16 measured polarisabilities (of hydrides, halides, three metallocenes and OsO4), ωB97M-V is off by a mean of 0.31 Å³ (3.6%), which passes the limit of 6% that was set beforehand, as do its trends. It had no case like this one, so this counts as unchecked."], "doubts": ["Some of these results are doubtful; see the notes after them."], "vertical_ionisation_energy_eV": {"ωB97M-V": 13.44, "PBE0-D3(BJ)": 12.87, "r²SCAN-D4": 12.45, "B2GP-PLYP-D3(BJ)": 13.55, "CCSD(T)": 13.96}, "Hartree–Fock_orbitals_[binding_eV,kinetic_eV,electrons]": [[15.5, 79.3, 8, "moved to the ionisation energy"], [16.0, 80.9, 2], [16.5, 77.3, 2], [40.1, 104.9, 4], [713.0, 1013.4, 4]], "BEB_cross_section_Å²": {"15 eV": 0.227, "20 eV": 1.14, "30 eV": 2.56, "50 eV": 3.93, "70 eV": 4.46, "100 eV": 4.64, "200 eV": 4.11, "500 eV": 2.65, "1000 eV": 1.67}, "its_peak": {"eV": 100, "Å²": 4.64}, "BEB_rate_coefficient_for_Maxwellian_electrons_m³_per_s": {"kT = 2 eV": {"value": 3.2e-17, "with_the_methods'_highest_and_lowest_ionisation_energies": [2.4e-17, 5.6e-17]}, "kT = 3 eV": {"value": 4.1e-16, "with_the_methods'_highest_and_lowest_ionisation_energies": [3.4e-16, 6.2e-16]}, "kT = 5 eV": {"value": 3.8e-15, "with_the_methods'_highest_and_lowest_ionisation_energies": [3.3e-15, 4.9e-15]}, "kT = 10 eV": {"value": 2.5e-14, "with_the_methods'_highest_and_lowest_ionisation_energies": [2.3e-14, 2.9e-14]}}, "on_G₀W₀'s_levels": {"G₀W₀_levels_[binding_eV,kinetic_eV,electrons,make-up]": [[13.9, 79.7, 8, "98% F 2p"], [14.3, 82.5, 2, "99% F 2p"], [14.9, 77.1, 2, "93% F 2p"], [34.8, 105.9, 4, "96% F 2s"], [671.5, 1012.9, 4, "100% F 1s", "DFT's"]], "BEB_cross_section_Å²": {"15 eV": 0.17, "20 eV": 1.16, "30 eV": 2.6, "50 eV": 4.03, "70 eV": 4.57, "100 eV": 4.76, "200 eV": 4.22, "500 eV": 2.72, "1000 eV": 1.71}, "its_peak": {"eV": 100, "Å²": 4.76}, "BEB_rate_coefficient_for_Maxwellian_electrons_m³_per_s": {"kT = 2 eV": 2.9e-17, "kT = 3 eV": 4e-16, "kT = 5 eV": 3.8e-15, "kT = 10 eV": 2.5e-14}, "agreement": "Its first level, at 13.85 eV, is 3% above ωB97M-V's vertical ionisation energy without its spin–orbit shift. Its peak is 3% above that on Hartree–Fock's levels, and its rate at kT = 3 eV is 3% below theirs."}, "in_ωB97M-V": {"dipole_moment_D": 0.0, "mean_polarisability_Å³": 2.64}, "atoms_in_ωB97X-D3(BJ)_Å": "Mg 0.000 0.000 0.000; F 1.632 -0.171 0.615; F -1.632 0.171 -0.615", "notes_on_the_results": {"doubts": ["ωB97M-V is 0.52 eV from CCSD(T) for the vertical ionisation energy, so the main value is unsure."]}, "run_times": ["ωB97X-D3(BJ) relaxations of a neutral species, with its vibrations, and its single points in four functionals and with spin–orbit coupling, and its ions at that structure, its Hartree–Fock orbitals and its dipole in small fields, in PySCF (3 atoms): 63 s on 4 vCPUs (AMD EPYC).", "ωB97X-D3(BJ) single points of a neutral and its cation, with the neutral's Hartree–Fock orbitals and G0W0 levels, in PySCF (3 atoms): 11 s on 4 vCPUs (AMD EPYC)."]}